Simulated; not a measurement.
{"formula": "C13H24ClNO", "space_group": "P-1", "property": "Bader charges", "method": {"name": "r²SCAN+rVV10, with Bader's analysis of the density", "program": "our DFT code", "known_error": "In our tests on over 100 crystals, our DFT code's and VASP's mean charges of an element differed by 0.01 e in the median, and by about 0.3 e at most, in perchlorates, where our DFT code's match a calculation with all the electrons."}, "notes": ["Sites are numbered by element in the order of the structure's list, and are given only where an element's atoms differ by 0.05 e or more.", "A Bader charge is not an oxidation state: in a salt it's usually smaller, and in an alloy it also counts how the atoms share the space.", "Our own script averages the atoms' charges, and gives any maximum of the density on a bond between two like atoms of a non-metal or metalloid to those atoms.", "The remaining notes are on the crystal's structure and ground state.", "In a crystal of molecules, the gap in r²SCAN+rVV10 was typically 35 to 45% narrower than by G₀W₀ in our tests."], "values": {"mean_charges_e": {"C": 0.04, "H": 0.1, "O": -1.24, "N": -0.99, "Cl": -0.79}, "charges_of_unlike_sites_e": {"C1": -0.03, "C2": -0.05, "C3": -0.06, "C4": 0.23, "C5": -0.05, "C6": -0.03, "C7": -0.05, "C8": -0.05, "C9": 0.22, "C10": -0.06, "C11": -0.02, "C12": 0.22, "C13": 0.25, "H1": 0.07, "H2": 0.04, "H3": 0.04, "H4": 0.07, "H5": 0.03, "H6": 0.59, "H7": 0.04, "H8": 0.07, "H9": 0.09, "H10": 0.59, "H11": 0.03, "H12": 0.02, "H13": 0.08, "H14": 0.11, "H15": 0.01, "H16": 0.1, "H17": 0.07, "H18": 0.03, "H19": 0.09, "H20": 0.05, "H21": 0.1, "H22": 0.02, "H23": 0.05, "H24": 0.07}, "mean_basin_volumes_Å3": {"C": 9.7, "H": 5.8, "O": 19.3, "N": 7.2, "Cl": 34.6}}, "structure": {"cell": {"a": 8.042, "b": 8.375, "c": 10.687, "alpha": 80.85, "beta": 78.66, "gamma": 69.06}, "sites": [["C", "2i", 0.0292, 0.3189, 0.3422], ["C", "2i", 0.0873, 0.1866, 0.9122], ["C", "2i", 0.1488, 0.1559, 0.0296], ["C", "2i", 0.1593, 0.3991, 0.2589], ["C", "2i", 0.1825, 0.2469, 0.8031], ["C", "2i", 0.3072, 0.1837, 0.0393], ["C", "2i", 0.3386, 0.277, 0.8122], ["C", "2i", 0.3342, 0.702, 0.8486], ["C", "2i", 0.3795, 0.1344, 0.1641], ["C", "2i", 0.4016, 0.2436, 0.9291], ["C", "2i", 0.4162, 0.3185, 0.4576], ["C", "2i", 0.4134, 0.1964, 0.3689], ["C", "2i", 0.4645, 0.3913, 0.1742], ["H", "2i", 0.0336, 0.8375, 0.0965], ["H", "2i", 0.0433, 0.194, 0.3151], ["H", "2i", 0.0405, 0.3034, 0.4437], ["H", "2i", 0.0773, 0.1051, 0.1143], ["H", "2i", 0.1073, 0.596, 0.6689], ["H", "2i", 0.0701, 0.0393, 0.6047], ["H", "2i", 0.1257, 0.4388, 0.162], ["H", "2i", 0.1356, 0.2659, 0.7116], ["H", "2i", 0.1585, 0.5126, 0.2973], ["H", "2i", 0.1887, 0.9125, 0.5043], ["H", "2i", 0.2693, 0.6073, 0.8903], ["H", "2i", 0.2856, 0.4178, 0.4802], ["H", "2i", 0.2806, 0.7634, 0.7601], ["H", "2i", 0.317, 0.0483, 0.2265], ["H", "2i", 0.2944, 0.7994, 0.9157], ["H", "2i", 0.3225, 0.1262, 0.4133], ["H", "2i", 0.4181, 0.3191, 0.7282], ["H", "2i", 0.4112, 0.4461, 0.0847], ["H", "2i", 0.4295, 0.4971, 0.2331], ["H", "2i", 0.4554, 0.2409, 0.5459], ["H", "2i", 0.4521, 0.8962, 0.653], ["H", "2i", 0.5168, 0.3806, 0.4208], ["H", "2i", 0.4696, 0.7433, 0.0685], ["H", "2i", 0.5241, 0.0669, 0.149], ["O", "2i", 0.1942, 0.9687, 0.5759], ["N", "2i", 0.3536, 0.2813, 0.2416], ["Cl", "2i", 0.2004, 0.8004, 0.3249]], "relaxed_in": "r²SCAN+rVV10", "starting_structure": "a measured one from the Crystallography Open Database"}, "ground_state": {"method": "r²SCAN+rVV10", "program": "our DFT code", "energy_above_hull_meV_per_atom": 109, "magnetic_order": "none"}, "notes_on_the_results": {"notes": ["The remaining notes are on the crystal's structure and ground state.", "Its volume ends 5% smaller than in the measured structure from which it began. The calculation leaves out thermal and zero-point expansion."]}, "run_times": {"this_property": ["Our DFT code, r²SCAN+rVV10 single point with Bader charges (80 atoms, 60 k-points): 50 s on 16 vCPUs (Intel Xeon)."]}}